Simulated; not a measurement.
{"formula": "TiGe", "space_group": "Cmcm", "property": "optical response and colour of a metal", "method": {"name": "r²SCAN", "program": "dft", "known_error": "In our tests on 21 metals, its reflectance near 633 nm missed the measured one by 4 percentage points in the median, but by 19 to 28 in copper, TiN and AuAl₂, and in an earlier test by 38 in VN."}, "notes": ["The spectrum is that of independent particles, without local fields or spin–orbit coupling. The free electrons' damping isn't calculated, but taken as 0.1 eV. The transitions between bands are smeared by 0.1 eV, and their lifetimes, which would smooth peaks and dips, are left out.", "A reflectance is a flat surface's at normal incidence, and the colour is that of its mirror reflection in daylight. They and ε are means over polarisations. The film is free-standing and has that mean ε, and the sunlight is AM1.5G. The sphere is far smaller than the wavelength, and a value for a range is a mean over photon energy.", "The lowest plasmon is taken as the first energy at which ε₁ rises through zero with an ε₂ under 2, or under 5 if that zero is sharp. The strongest peak of energy loss can lie far higher. Over 8 eV ε₁ often grazes zero, so the plasmon can be many eV wide, and another zero could have counted. Its energy hasn't been tested against measurement."], "structure": {"cell": {"a": 3.62, "b": 9.571, "c": 3.688}, "sites": [["Ti", "4c", 0, 0.1385, 0.25], ["Ge", "4c", 0, 0.406, 0.25]], "relaxed_in": "r²SCAN", "starting_structure": "a calculated one from the Open Quantum Materials Database"}, "values": {"unscreened_plasma_energy_of_free_electrons_eV": 2.87, "least_unscreened_plasma_energy_over_polarisations_eV": 2.75, "polarisation_of_plasmon_and_onset": "along c", "lowest_plasmon_eV": 18.47, "interband_onset_eV": null, "reflectance_percent": {"450 nm": 40, "550 nm": 46, "633 nm": 53, "650 nm": 54}, "permittivity_at_633_nm": {"ε1": -0.21, "ε2": 19}, "interband_ε2": {"0.5 eV": 55, "0.75 eV": 43, "1 eV": 33, "1.25 eV": 26, "1.5 eV": 24, "2 eV": 18, "3 eV": 11, "5 eV": 16}, "plasmonic_quality_−ε1/ε2_at_633_nm": 0.01, "colour_CIELAB": {"L*": 74, "a*": 3, "b*": 7, "C*": 8}, "sunlight_absorbed_by_an_opaque_piece_percent": 47, "daylight_through_a_10_nm_film_percent": 30, "width_of_hyperbolic_range_eV": 0.0, "absorption_of_a_small_sphere_in_water_um2_per_um3": {"400 to 700 nm": 15, "700 to 1350 nm": 5.2}, "mean_interband_ε2_from_800_to_2500_nm": 35}, "ground_state": {"method": "r²SCAN", "program": "dft", "energy_above_hull_meV_per_atom": 39, "magnetic_order": "none"}, "notes_on_the_results": {"notes": ["The free electrons' plasma energy is 2.87 eV (2.7 along a, 2.8 along b and 3.1 along c). The plasmon is given for light polarised along c, where the crystal conducts best. That polarisation's ε₁ first rises through zero at 0.98 eV, but with an ε₂ of 30 that is too damped to count as a plasmon. The lowest zero that is sharp, or has little loss, is the plasmon at 18.47 eV.", "Up to 8 eV, the mean ε₂ of the transitions between bands has a local peak of 16 at 5.0 eV. For light polarised along c, the ε₂ of the transitions between bands is already over 1 at 0.3 eV, the lowest energy that is looked at, so no onset is given. A clear window, in which it stays under 1 just above the plasmon, is looked for only where the plasmon lies under 5 eV.", "At 633 nm, by axis, ε is 0.86 + 19i along a, −1.8 + 15i along b and 0.30 + 25i along c. Depending on the polarisation, it reflects 52% along a, 51% along b and 57% along c, a contrast of 6 points.", "The absorption of a small sphere of it in water has no strong, clear peak between 0.5 and 5 eV. The sphere's plasmon needs ε₁ near −3.5 and a small ε₂.", "From 0.40 eV to 1.28 eV, ε₁ is negative for one polarisation and positive for another, and that is the widest of several such stretches. But to count as hyperbolic it has to be larger in size than ε₂ in both, and no such range is 0.05 eV wide. Within that stretch it comes nearest at 0.63 eV, where ε is −0.25 + 56i along a, 9.3 + 53i along b and −11 + 46i along c."]}, "run_times": {"this_property": ["r²SCAN single point with independent-particle optics (4 atoms, 900 k-points, 30 empty bands): 7.0 min on 4 vCPUs (AMD EPYC)."]}}